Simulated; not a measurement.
{"formula": "Ag3BiS3", "space_group": "R3c", "property": "electronic permittivity and Born charges", "method": {"name": "HSE06 perturbation theory, with the ions held, on the structure from r²SCAN", "program": "dft", "known_error": "In our tests of HSE06 on 19 crystals without moments, the electronic permittivity was typically 2% from the measured one, and at worst 35% too low."}, "notes": ["The indices and the reflectance, at normal incidence, hold well below the gap and above the vibrations, and the polarisability is by Clausius and Mossotti's relation. A single permittivity is a mean over directions, and the single index and the reflectance follow from the mean electronic permittivity. The principal indices are listed lowest first, and the birefringence is their spread.", "Tensors have x along a and y in the plane of a and b, and a Born tensor is that of the atom at its site's listed position, with a row for each direction of the field.", "The structure's stability wasn't tested in HSE06.", "The values leave out spin–orbit coupling.", "The remaining notes are on the crystal's structure and ground state.", "r²SCAN puts Cu's and Ag's filled d levels too high, so such a compound's gap is typically 0.6 to 1.1 eV too narrow, and can close.", "With spin–orbit coupling a gap in r²SCAN is usually too narrow, so it needn't be nearer the real one than the gap without."], "caution": "Some of these results are doubtful; see the notes after them.", "values": {"electronic_permittivity": 7.72, "refractive_index": 2.78, "principal_refractive_indices": [2.71, 2.812, 2.812], "birefringence": 0.102, "reflectance_below_the_gap": 0.221, "electronic_polarisability_Å3_per_formula_unit": 26.4, "electronic_permittivity_tensor": [[7.91, 0, 0], [0, 7.91, 0], [0, 0, 7.34]], "born_charges_e": [{"site": "Ag", "mean": 0.96, "tensor": [[1.11, -0.07, -0.1], [0.03, 0.86, -0.22], [0.01, -0.29, 0.9]]}, {"site": "Bi", "mean": 3.14, "tensor": [[3.3, 0.18, 0], [-0.18, 3.3, 0], [0, 0, 2.83]]}, {"site": "S", "mean": -2.01, "tensor": [[-1.49, 0, 0.06], [-0.07, -2.69, -0.67], [0.14, -0.39, -1.85]]}]}, "structure": {"cell": {"a": 11.275, "c": 8.705}, "sites": [["Ag", "18b", 0.0344, 0.3006, 0], ["Bi", "6a", 0, 0, 0.3194], ["S", "18b", 0.2132, 0.4414, 0.3288]], "relaxed_in": "r²SCAN", "starting_structure": "a guess, made by putting other elements into another crystal's structure, and relaxing or resizing it with learned potentials"}, "ground_state": {"method": "r²SCAN", "program": "dft", "energy_above_hull_meV_per_atom": 16, "magnetic_order": "none"}, "notes_on_the_results": {"notes": ["Where the gap without exact exchange is narrow or closed, as it is here, HSE06's electronic permittivity can be far off. In our test on PbS, as HSE06 relaxed it, it was 24% too low.", "The remaining notes are on the crystal's structure and ground state.", "Another structure of this formula, one built by analogy with a form of Ag₃SbS₃, in space group P2_1/c, lies 11 meV per atom below the crystal."]}, "run_times": {"this_property": ["HSE06 single point (14 atoms, 3×3×3 k-mesh): 34 s on 16 vCPUs (Intel Xeon).", "HSE06 DFPT permittivity and Born charges with their ground state (14 atoms, 3×3×3 k-mesh, further k-points of its own for the field's response): 3.1 min on 32 vCPUs (Intel Xeon).", "Together these used 1.8 vCPU-hours."]}}